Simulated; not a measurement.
{"formula": "Ba3Sr8Ca", "space_group": "P-31m", "property": "relaxed structure and formation energy", "method": {"name": "r²SCAN", "program": "dft", "known_error": "On alloys and other crystals with few anions or none in our tests, it missed measured formation enthalpies by 0.05 eV per atom and volumes by 1.5% on average. Its competing phases and elements may have used any of our builds. Put on one zero, their energies agreed within 0.13 meV per atom in nine of ten, but about one magnetic run in fifty ended in another state."}, "notes": ["A learned potential took the relaxation's first steps, and DFT finished it. No distortion of lower symmetry was looked for, except any that an order of spins or orbitals brings, so the crystal may be unstable against one.", "The hull is built from a list of measured and predicted phases of these elements, in the same method. Most of those were relaxed by a learned potential and then loosely by DFT, which in a few left the potential's cell as it was.", "The states at the Fermi level are averaged over about 0.1 eV.", "A label such as Ba1 counts that element's sites, in the structure's order.", "The formation energy is relative to bcc Ba, fcc Sr (ferromagnetic in r²SCAN, unlike the real metal; the moments lower that metal by about 8 meV per Sr atom) and fcc Ca.", "Our list of phases has no other structure of this formula, so none was compared."], "caution": "Some of these results are doubtful; see the notes after them.", "structure": {"cell": {"a": 7.523, "c": 14.196}, "sites": [["Ba", "1a", 0, 0, 0], ["Ba", "2c", "1/3", "2/3", 0], ["Sr", "2d", "1/3", "2/3", 0.5], ["Sr", "6k", 0.3304, 0, 0.2579], ["Ca", "1b", 0, 0, 0.5]], "relaxed_in": "r²SCAN", "before_relaxation": {"source": "a calculated one from the Alexandria database", "space_group": "P-31m", "cell": {"a": 7.415, "c": 14.038}, "sites": [["Ba", "1a", 0, 0, 0], ["Ba", "2c", "1/3", "2/3", 0], ["Sr", "2d", "1/3", "2/3", 0.5], ["Sr", "6k", 0.3306, 0, 0.2574], ["Ca", "1b", 0, 0, 0.5]]}}, "values": {"formation_energy_eV_per_atom": 0.0, "energy_above_hull_meV_per_atom": 12, "cohesive_energy_eV_per_atom": 1.88, "band_gap_eV": 0.0, "states_at_fermi_level_per_eV_per_atom": 1.09, "unenhanced_sommerfeld_coefficient_mJ_per_K2_per_mol_of_atoms": 2.56, "density_g_per_cm3": 2.75, "volume_Å3_per_atom": 57.98, "magnetic_order": "antiferromagnetic", "kind_of_order_is_decided_in_this_method": false, "net_moment_μB_per_formula_unit": 0.0, "dimensions_of_bonding": 3, "is_polar": false, "nearest_neighbours_Å": {"Sr–Ca": 4.24, "Sr–Sr": 4.26, "Ba–Ba": 4.34}, "neighbours": {"Ba1": "6 Ba at 4.34 Å and 6 Sr at 4.42 Å [cuboctahedron]", "Ba2": "6 Ba at 4.34 Å and 6 Sr at 4.44 Å [cuboctahedron]", "Sr1": "9 Sr (6 at 4.26 and 3 at 4.34 Å) and 3 Ca at 4.34 Å [cuboctahedron]", "Sr2": "1 Ca at 4.24 Å, 8 Sr (2 at 4.26, 2 at 4.31 and 4 at 4.36 Å) and 3 Ba (1 at 4.42 and 2 at 4.44 Å) [anticuboctahedron]", "Ca": "12 Sr (6 at 4.24 and 6 at 4.34 Å) [cuboctahedron]"}, "lowest_mixture_of_other_formulas": [{"formula": "BaSr", "space_group": "C2/m", "share_of_atoms": 0.469, "formation_energy_eV_per_atom": -0.016, "structure_is_by_analogy": true}, {"formula": "BaSr17", "space_group": "C2/m", "share_of_atoms": 0.281, "formation_energy_eV_per_atom": -0.006, "structure_is_by_analogy": true}, {"formula": "Sr2Ca", "space_group": "P-3m1", "share_of_atoms": 0.25, "formation_energy_eV_per_atom": -0.01, "structure_is_from": "our own calculations"}], "energy_above_that_mixture_meV_per_atom": 12}, "notes_on_the_results": {"notes": ["The relaxed crystal is itself among the listed phases, one from Alexandria.", "The magnetic order is undecided, since the lowest states are too close to rank with confidence. Only some starts reach its moments, and DFT often gives such a metal moments that the real one lacks, so this one's may not be real."]}, "run_times": {"relaxation_and_ground_state": ["The learned potential PET-MAD, first guess at the structure, which DFT may not use (12 atoms): 10 s on 4 vCPUs (Intel Xeon).", "r²SCAN single point, 2 runs (12 atoms): 9 s (75 k-points, light settings) and 74 s (18 k-points, spin-polarised) on 4 vCPUs (AMD EPYC).", "r²SCAN single point, 13 runs (spin-polarised, light settings): from 23 s (12 atoms, 75 k-points) to 2.3 min (24 atoms, 48 k-points) on 16 vCPUs (AMD EPYC), summing to 13 min.", "r²SCAN relaxation, 6 runs: from 13 s (12 atoms, 75 k-points, 4 steps) to 2.7 min (24 atoms, 48 k-points, spin-polarised, 6 steps) on 16 vCPUs (AMD EPYC), summing to 7.5 min.", "r²SCAN single point with band energies (24 atoms, 98 k-points, bands at 30 k-points, spin-polarised): 2.8 min on 16 vCPUs (AMD EPYC).", "Together these used 6.2 vCPU-hours."]}}